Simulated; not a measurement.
{"formula": "TiIr", "space_group": "Cmcm", "property": "relaxed structure and formation energy", "method": {"name": "r²SCAN", "program": "dft", "known_error": "On alloys and other crystals with few anions or none in our tests, it missed measured formation enthalpies by 0.05 eV per atom and volumes by 1.5% on average. Its competing phases and elements may have used any of our builds. Put on one zero, their energies agreed within 0.13 meV per atom in nine of ten, but about one magnetic run in fifty ended in another state."}, "notes": ["A learned potential took the relaxation's first steps, and DFT finished it. No distortion of lower symmetry was looked for, except any that an order of spins or orbitals brings, so the crystal may be unstable against one.", "The values with spin–orbit coupling rest on a further run, with no atom moved and the spins started along c. All the others leave it out.", "The hull is built from a list of measured and predicted phases of these elements, in the same method. Most of those were relaxed by a learned potential and then loosely by DFT, which in a few left the potential's cell as it was.", "In our tests the cohesive energies of 22 transition metals missed by 0.4 eV per atom on average, and a compound carries its elements' errors in proportion.", "The states at the Fermi level are averaged over about 0.1 eV.", "A label such as Ti1 counts that element's sites, in the structure's order.", "The formation energy is relative to ω-Ti (lower in r²SCAN than its usual form) and fcc Ir."], "caution": "Some of these results are doubtful; see the notes after them.", "values": {"formation_energy_eV_per_atom": -0.953, "energy_above_hull_meV_per_atom": 0, "cohesive_energy_eV_per_atom": 6.86, "band_gap_eV": 0.0, "states_at_fermi_level_per_eV_per_atom": 0.73, "unenhanced_sommerfeld_coefficient_mJ_per_K2_per_mol_of_atoms": 1.73, "density_g_per_cm3": 13.41, "volume_Å3_per_atom": 14.87, "magnetic_order": "antiferromagnetic", "kind_of_order_is_decided_in_this_method": true, "net_moment_μB_per_formula_unit": 0.0, "formation_energy_with_spin_orbit_eV_per_atom": -0.947, "band_gap_with_spin_orbit_eV": 0.0, "states_at_fermi_level_with_spin_orbit_per_eV_per_atom": 0.71, "dimensions_of_bonding": 3, "is_polar": false, "nearest_neighbours_Å": {"Ti–Ir": 2.63}, "neighbours": {"Ti1": "8 Ir (2 at 2.67, 2 at 2.70 and 4 at 2.82 Å) and 6 Ti (2 at 2.74, 2 at 2.93 and 2 at 3.47 Å)", "Ti2": "8 Ir (4 at 2.63, 2 at 2.68 and 2 at 2.70 Å) and 6 Ti (2 at 2.93, 2 at 3.15 and 2 at 3.47 Å)", "Ir": "8 Ti at 2.63 to 2.82 Å and 4 Ir (2 at 2.93 and 2 at 2.95 Å)"}, "lowest_mixture_of_other_formulas": [{"formula": "Ti4Ir3", "space_group": "P-1", "share_of_atoms": 0.5, "formation_energy_eV_per_atom": -0.859, "structure_is_from": "Alexandria"}, {"formula": "Ti3Ir4", "space_group": "P-1", "share_of_atoms": 0.5, "formation_energy_eV_per_atom": -0.93, "structure_is_by_analogy": true}], "energy_above_that_mixture_meV_per_atom": -59}, "measured": ["Measured at an unlisted temperature, in space group P4/mmm: a = 2.925 Å and c = 3.446 Å (Transactions of the Metallurgical Society of AIME 245, 389, 1969; COD 1523519). The relaxed volume is 0.9% larger. The relaxed crystal is less symmetric than the measured one: its cell's shape differs by strains of up to 1.2%, and its atoms are displaced by up to 0.15 Å. The measured crystal has a quarter as many atoms in its primitive cell.", "Measured on IrTi (phase not stated): band gap 0 eV (a metal, no gap).", "Measured on TiIr (P4/mmm): volume 14.74 Å³/atom (diffraction).", "Measured on TiIr (P4/mmm): volume 15.21 Å³/atom (diffraction)."], "structure": {"cell": {"a": 6.908, "b": 8.205, "c": 4.197}, "sites": [["Ti", "4c", 0, 0.1074, 0.25], ["Ti", "4c", 0, 0.643, 0.25], ["Ir", "8g", 0.228, 0.3754, 0.25]], "relaxed_in": "r²SCAN", "before_relaxation": {"source": "a calculated one from the Alexandria database", "space_group": "Cmcm", "cell": {"a": 6.928, "b": 8.242, "c": 4.225}, "sites": [["Ti", "4c", 0, 0.1109, 0.25], ["Ti", "4c", 0, 0.6407, 0.25], ["Ir", "8g", 0.2315, 0.3756, 0.25]]}}, "notes_on_the_results": {"notes": ["Another structure of this formula, one from OQMD in space group Cmmm, lies 3 meV per atom below the crystal, which counts as a tie, and has nearly the same volume.", "DFT often gives a metal weak moments that the real one lacks, so this one's may not be real."]}, "run_times": {"relaxation_and_ground_state": ["The learned potential PET-MAD, first guess at the structure, which DFT may not use (8 atoms): 19 s on 4 vCPUs (Intel Xeon).", "r²SCAN single point, 7 runs (8 atoms): from 7 s (250 k-points, light settings) to 55 s (250 k-points, spin-polarised, light settings) on 4 vCPUs (Intel Xeon), summing to 2.6 min.", "r²SCAN single point, 9 runs (spin-polarised): from 9 s (16 atoms, 5×5×5 k-mesh, light settings) to 73 s (16 atoms, 192 k-points, light settings) on 16 vCPUs (Intel Xeon), summing to 4.3 min.", "r²SCAN relaxation, 5 runs (spin-polarised): from 26 s (16 atoms, 168 k-points, 6 steps) to 38 s (8 atoms, 336 k-points, 7 steps) on 16 vCPUs (Intel Xeon), summing to 2.8 min.", "r²SCAN single point with band energies (16 atoms, 360 k-points, bands at 176 k-points, spin-polarised): 43 s on 16 vCPUs (Intel Xeon).", "r²SCAN single point with density of states (16 atoms, 108 k-points, 864-point k-mesh for the density of states, spin-polarised): 31 s on 16 vCPUs (Intel Xeon).", "r²SCAN+SOC single point with density of states (16 atoms, 108 k-points, 864-point k-mesh for the density of states): 3.2 min on 16 vCPUs (Intel Xeon).", "Together these used 3.3 vCPU-hours."]}}